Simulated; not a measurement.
{"formula": "FeRh3Ir12", "space_group": "P4/mmm", "property": "orbital make-up of the electronic states", "method": {"name": "r²SCAN, with Löwdin's projections of the states", "program": "our DFT code", "known_error": "In our tests on 61 crystals, our DFT code and VASP agreed within 0.05 eV on a centre and 1 point on a share nine times in ten, but another choice of orbitals often changes a share by 10 to 60% of itself, and typically moves a centre by 0.1 eV, or by 0.3 for an early metal's d and 0.7 for a metal's p."}, "notes": ["Our DFT code projects the states on free atoms' orbitals, made orthogonal by Löwdin's method, and our own script averages over energy, so counts and shares are approximate.", "A shell's centre is the mean energy of the middle 80% of its filled states, over all its element's atoms, and its marks are the means around their 10% and 90% points. Its count includes its share of the bonds, so a formally empty shell has one too.", "Energies are from the Fermi level, and states are counted down to −12 eV. A shell may have gaps between its marks, so its centre is a mean and needn't be a level. Weight in a distant band can pull a mark far out, and the centre too.", "Densities of states are of both spins, and are converged to about 5%, except beside narrow peaks and in dips. Those at the Fermi level are averaged over about 0.1 eV, so beside a steep edge they take in its tail.", "The rest of the states lies in shells that aren't named, such as most elements' outer s, or in no orbital, as between the atoms. Most metals' empty p shells aren't projected on, so their neighbours' counts and shares take in part of that weight.", "These states are calculated without spin–orbit coupling, which would split Ir 5d.", "The remaining notes are on the crystal's structure and ground state.", "r²SCAN puts the magnetic metals Cr, Fe and Co too low in energy beside many of their compounds, so one that has been made can seem unstable, most of all where that element is among its competing phases.", "r²SCAN can give a metal moments that are too large, or that the real one lacks, and can choose the wrong order."], "structure": {"cell": {"a": 3.826, "c": 15.303}, "sites": [["Fe", "1a", 0, 0, 0], ["Rh", "1b", 0, 0, 0.5], ["Rh", "2g", 0, 0, 0.2501], ["Ir", "1c", 0.5, 0.5, 0], ["Ir", "1d", 0.5, 0.5, 0.5], ["Ir", "2h", 0.5, 0.5, 0.2491], ["Ir", "4i", 0, 0.5, 0.1238], ["Ir", "4i", 0, 0.5, 0.3743]], "relaxed_in": "r²SCAN", "starting_structure": "a calculated one from the Alexandria database"}, "values": {"filled_shells": {"Fe 3d": {"electrons_per_atom": 6.5, "centre_eV": -3.54, "lower_mark_eV": -5.9, "upper_mark_eV": -1.0}, "Rh 4d": {"electrons_per_atom": 8.1, "centre_eV": -3.6, "lower_mark_eV": -6.6, "upper_mark_eV": -1.0}, "Ir 5d": {"electrons_per_atom": 7.8, "centre_eV": -3.76, "lower_mark_eV": -6.6, "upper_mark_eV": -0.8}}, "states_at_the_fermi_level_per_eV_per_atom": 0.9, "mean_states_per_eV_per_atom_in_ranges_from_the_fermi_level": {"−1.5 to 0 eV": 1.0, "−0.3 to 0 eV": 0.93, "0 to 0.3 eV": 0.97, "0 to 1.5 eV": 1.04}, "shares_at_the_fermi_level_percent": {"Ir 5d": 72, "Rh 4d": 18, "Fe 3d": 4, "the rest": 6}, "states_at_the_fermi_level_per_eV_per_atom_of_its_element": {"Fe 3d": 0.53, "Rh 4d": 0.88, "Ir 5d": 0.87}}, "ground_state": {"method": "r²SCAN", "program": "our DFT code", "energy_above_hull_meV_per_atom": 20, "magnetic_order": "antiferromagnetic"}, "notes_on_the_results": {"notes": ["Within 1.5 eV of the Fermi level the density of states, per eV and atom and averaged over about 0.1 eV, is highest (1.21) at the lower end of that range. Within 1.5 eV of the Fermi level it is lowest (0.80) at the upper end of that range."]}, "run_times": {"this_property": ["Our DFT code, r²SCAN single point with density of states (32 atoms, 135 k-points, 765-point k-mesh for the density of states, spin-polarised): 12 min on 16 vCPUs (Intel Xeon)."]}}